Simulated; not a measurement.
{"formula": "C22H24Cd2N6O14", "space_group": "P-1", "property": "effective masses", "method": {"name": "r²SCAN+rVV10 without spin–orbit coupling or phonons, as the bare bands' conductivity masses, averaged over each edge's carriers at 300 K", "program": "The DFT code and BoltzTraP2 26.3.1"}, "notes": ["A carrier's mass is the harmonic mean over directions.", "The distance to the next band is the least at one k-point, among the states within 0.1 eV of the edge.", "A density-of-states mass gives the effective density of states at 300 K, and can lie under the conductivity mass where a band isn't parabolic.", "Values are capped at 50 mₑ. A heavier mass is only rough, and the interpolation's noise can make it far too light.", "Coordinates of k are in the reciprocal axes of the conventional cell.", "The remaining notes are on the crystal's structure and ground state.", "The gap in r²SCAN+rVV10 is typically 20 to 30% too narrow, by our tests."], "caution": "Some of these results are doubtful; see the notes after them.", "structure": {"cell": {"a": 7.378, "b": 9.313, "c": 10.258, "alpha": 86.93, "beta": 71.66, "gamma": 72.75}, "sites": [["N", "2i", 0.1189, 0.3509, 0.362], ["N", "2i", 0.2346, 0.2152, 0.3859], ["N", "2i", 0.3457, 0.2716, 0.166], ["H", "2i", 0.0654, 0.038, 0.5813], ["H", "2i", 0.0608, 0.7815, 0.9431], ["H", "2i", 0.0642, 0.2328, 0.7223], ["H", "2i", 0.0963, 0.6265, 0.448], ["H", "2i", 0.1206, 0.4858, 0.1868], ["H", "2i", 0.1579, 0.4917, 0.5697], ["H", "2i", 0.2431, 0.2183, 0.5899], ["H", "2i", 0.3007, 0.1109, 0.9372], ["H", "2i", 0.3034, 0.2068, 0.8015], ["H", "2i", 0.4205, 0.7386, 0.3643], ["H", "2i", 0.4801, 0.5986, 0.5518], ["H", "2i", 0.482, 0.0628, 0.2457], ["Cd", "2i", 0.4537, 0.707, 0.0514], ["C", "2i", 0.0401, 0.5543, 0.5279], ["C", "2i", 0.0473, 0.924, 0.7713], ["C", "2i", 0.1257, 0.9374, 0.6303], ["C", "2i", 0.1216, 0.7928, 0.8337], ["C", "2i", 0.1199, 0.9488, 0.1468], ["C", "2i", 0.1869, 0.3836, 0.2309], ["C", "2i", 0.2775, 0.8185, 0.5496], ["C", "2i", 0.2791, 0.6767, 0.7538], ["C", "2i", 0.3561, 0.6891, 0.6123], ["C", "2i", 0.3686, 0.1705, 0.2646], ["C", "2i", 0.3746, 0.5417, 0.8194], ["O", "2i", 0.1398, 0.8172, 0.1938], ["O", "2i", 0.1858, 0.2648, 0.682], ["O", "2i", 0.2406, 0.9705, 0.0358], ["O", "2i", 0.3267, 0.5431, 0.9505], ["O", "2i", 0.3426, 0.8355, 0.4131], ["O", "2i", 0.3696, 0.1735, 0.8722], ["O", "2i", 0.4952, 0.5684, 0.2541]], "relaxed_in": "r²SCAN+rVV10", "starting_structure": "a measured one from the Crystallography Open Database"}, "values": {"electron_mass_mₑ": 8.3, "electron_masses_by_direction_mₑ": {"at 17° from [101]": 4.7, "at 29° from [1−1−1]": 12, "at 15° from b": 15}, "electron_mass_within_layers_mₑ": 8.7, "electron_density_of_states_mass_mₑ": 8.4, "effective_density_of_conduction_states_at_300_K_per_cm3": 6.1e+20, "conduction_bottom_at": "near k = (0.52, 0.32, 0.66)", "distance_to_the_next_conduction_band_eV": 0.02, "hole_mass_mₑ": 23, "hole_masses_by_direction_mₑ": {"at 16° from a": 12, "at 14° from [1−1−1]": 25, "at 14° from [01−1]": "over 50"}, "hole_mass_within_layers_mₑ": 40, "hole_density_of_states_mass_mₑ": 13, "effective_density_of_valence_states_at_300_K_per_cm3": 1.2e+21, "valence_top_at": "Γ", "distance_to_the_next_valence_band_eV": 0.03}, "ground_state": {"method": "r²SCAN+rVV10", "program": "dft", "energy_above_hull_meV_per_atom": 176, "magnetic_order": "none"}, "notes_on_the_results": {"notes": ["Holes, whose edge lies at Γ: 11.6 mₑ at 16° from a, 25.0 at 14° from [1−1−1] and 190 at 14° from [01−1], with a harmonic mean of 22.8. Within the layers the mass runs from 22.6 mₑ at 28° from [1−1−1] to 160 at 10° from [01−1], with a harmonic mean of 39.6, or 31.2 with the heavier counted as 50. Their density-of-states mass, with all bands and valleys, is 13.2 mₑ. At the edge's own wavevector, the next band lies 0.10 eV lower. Among the states within 0.1 eV of the edge, that vertical distance falls to about 0.03 eV.", "The remaining notes are on the crystal's structure and ground state.", "Its volume ends 6% smaller than in the measured structure from which it began. The calculation leaves out thermal and zero-point expansion."], "on_the_method": {"known_error": "We have no test on bands as narrow as its electrons' and holes', whose masses depend strongly on the functional, and whose real carriers often hop as small polarons."}}, "run_times": {"this_property": ["r²SCAN+rVV10 single point with band energies, 6 runs (68 atoms, 18 k-points): from 14 s (bands at 2 k-points) to 71 s (bands at 320 k-points) on 16 vCPUs (AMD EPYC), summing to 4.3 min.", "BoltzTraP2, band interpolation and Boltzmann transport (68 atoms, 4 bands, 311 irreducible k-points): 4 s on 4 vCPUs (AMD EPYC).", "Together these used 69 vCPU-minutes."]}}